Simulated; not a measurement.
{"material": "amorphous Zr₆₇Ge₅Te₂₈ oxide", "nominal_atomic_percent": {"Ge": 1.67, "O": 66.67, "Te": 9.33, "Zr": 22.33}, "how_its_cells_were_made": "The learned potential PET-MAD-S 1.6 cooled 6 melts of about 100 atoms (starting temperature 3700 to 4000 K) at 80 to 88 K/ps, with its pressure corrected to DFT's, to 45% of their starting temperature, and then to 300 K in a few ps. VASP, in r²SCAN+rVV10 without spin, then relaxed each glass's atoms and volume at 0 K. Springs kept the hot anions from pairing. So fast a quench leaves more disorder than a real glass has, and the composition may really crystallise or unmix.", "cell": "Number 4 of 6. One cell's values scatter about the glass's.", "atoms_in_the_cell": {"Ge": 2, "O": 66, "Te": 9, "Zr": 22}, "structure": {"method": "A learned potential's quench, last relaxed in r²SCAN+rVV10 by our DFT code.", "cubic_cell_side_angstrom": 11.08, "positions_angstrom": {"Ge": [[2.11, 5.07, 8.8], [10.78, 7.16, 8.5]], "O": [[0.77, 10.38, 9.01], [3.77, 0.1, 10.52], [2.48, 2.17, 1.08], [0.14, 8.81, 1.75], [6.05, 6.17, 3.11], [8.91, 3.87, 9.86], [10.7, 3.17, 0.75], [9.18, 9.8, 10.53], [4.22, 7.38, 1.29], [5.42, 7.46, 7.05], [5.35, 4.74, 10.64], [6.34, 5.47, 8.52], [6.24, 3.17, 2.5], [6.68, 6.75, 0.3], [2.98, 5.84, 7.45], [7.69, 3.17, 7.58], [0.87, 0.3, 0.61], [9.62, 4.79, 5.82], [1.95, 2.49, 6.15], [2.33, 3.37, 9.17], [8.13, 9.26, 2.23], [4.02, 0.55, 5.04], [3.92, 4.5, 1.81], [4.02, 3.22, 4.52], [7.08, 0.62, 3.54], [1.23, 3.53, 3.24], [4.7, 3.67, 7.52], [2.7, 5.59, 10.39], [8.23, 4.64, 1.39], [7.03, 9.55, 6.95], [5.53, 9.07, 3.72], [8.59, 7.13, 4.55], [6.39, 10.11, 0.32], [9.76, 0.9, 2.04], [5.69, 1.38, 8.06], [9.64, 9.88, 4.49], [7.16, 7.96, 9.26], [9.53, 8.7, 7.71], [2.29, 9.24, 11.03], [1.86, 0.48, 3.04], [3.19, 8.66, 7.67], [10.36, 5.91, 2.82], [4.8, 2.38, 10.33], [8.54, 2.12, 5.24], [10.3, 0.28, 6.99], [3.98, 5.95, 4.94], [10.04, 1.35, 9.58], [5.96, 2.06, 5.67], [9.21, 6.32, 8.41], [9.1, 7.27, 1.14], [0.38, 5.41, 8.5], [1.42, 5.14, 5.19], [5.09, 9.81, 8.8], [3.1, 0.52, 7.85], [0.36, 8.02, 4.62], [2.89, 9.2, 2.44], [7.22, 1.81, 10.04], [10.83, 1.81, 4.16], [10.67, 2.95, 7.32], [0.13, 7.8, 10.03], [6.85, 5.29, 5.79], [3.31, 8.4, 4.98], [0.67, 7.73, 7.13], [1.43, 10.33, 5.84], [2.46, 6.65, 3.12], [4.67, 0.47, 2.27]], "Te": [[0.33, 1.19, 8.19], [5.55, 6.62, 9.87], [9.1, 2.31, 10.97], [8.25, 5.29, 4.54], [7.81, 7.87, 7.41], [7.46, 1.48, 6.66], [2.31, 7.65, 1.3], [9.87, 5.51, 1.04], [4.92, 9.3, 6.94]], "Zr": [[0.4, 3.35, 5.33], [2.69, 10.32, 4.37], [4.48, 7.43, 3.43], [10.8, 9.45, 6.14], [2.8, 10.03, 9.05], [5.32, 1.89, 3.67], [7.87, 8.63, 0.2], [0.55, 1.87, 2.15], [3.32, 3.57, 11.03], [9.42, 4.35, 7.94], [2.79, 11.06, 1.21], [5.65, 0.43, 9.93], [0.01, 9.69, 10.94], [3.84, 1.91, 6.62], [6.35, 10.24, 2.42], [2.87, 4.56, 3.57], [6.1, 4.92, 1.62], [6.1, 3.34, 9.06], [4.98, 5.46, 6.61], [9.16, 0.68, 3.86], [1.94, 7.0, 5.64], [9.9, 8.12, 3.12]]}}, "density": {"method": "The volume that VASP's r²SCAN+rVV10 gave after the learned potential's quench.", "known_error": "It was 4% from the measured density (root mean square) in 45 oxide glasses and dense films.", "g_per_cm3": 5.32}, "thermal_conductivity": {"method": "Calculated by the harmonic theory of Allen and Feldman, in r²SCAN+rVV10 without spin, by our plane-wave PAW DFT code. That relaxed the cell's atoms again at its volume, to 0.003 eV/Å, and found its force constants by perturbation theory, at 500 eV and Γ. They were interpolated to 4×4×4 wavevectors, with the long-ranged forces of the Born charges. A mode's diffusivity sums its couplings to the others by the heat flux, and we gave that sum's delta function a Gaussian's standard deviation of 1.1 meV, which is four spacings of the lower half of the modes. The modes have Bose–Einstein statistics, and the structure is frozen at every temperature. Anharmonicity, the long free paths of sound waves, any electrons' heat and a film's interfaces are left out.", "known_error": "It usually reads low, and it failed its check on films. For about 55 bulk oxide glasses at room temperature, it gave a median 0.8 of the measured value, and 0.65 to 1.1 for eight in ten. About a quarter of those were measured as diffusivities, which we multiplied by our own heat capacities. For 19 oxide and nitride films the median was 0.8 too, but that range was 0.5 to 1.6, and it predicted the changes between one laboratory's films no better than assuming none. In–Zn and In–Ga–Zn oxides read 0.45 to 0.75, and no oxide of Hf or Zr could be checked. Other temperatures are nearly unchecked, and the cold values can be much lower still, as Si₃N₄'s was at 100 K.", "at_300_k_w_per_m_k": 0.825, "along_x_y_and_z_at_300_k_w_per_m_k": [0.841, 0.837, 0.799], "by_temperature_w_per_m_k": {"100 K": 0.422, "150 K": 0.58, "200 K": 0.691, "250 K": 0.769, "300 K": 0.825, "400 K": 0.896, "500 K": 0.935, "600 K": 0.959}}, "dielectric_response": {"method": "Perturbation theory in r²SCAN+rVV10 by our DFT code, on a shifted 2×2×2 mesh, with the ions' part from the harmonic modes at Γ. One soft mode can dominate that part in a cell.", "known_error": "These weren't themselves checked against measurements. In 356 oxide cells both constants were a median 2% above those of a method in VASP, whose static constant erred by about 25% against measured oxides. That one was 1.6 to 1.8 times too high for five of nine films with much La or Zr, and only 0.4 to 0.6 of the four highest measured constants, those of Nb₂O₅, SrTa₂O₆, LaLuO₃ and a bismuth borate.", "electronic_dielectric_constant": 4.51, "static_dielectric_constant": 21.2, "mean_born_charges_e": {"Ge": 3.67, "O": -2.47, "Te": 4.46, "Zr": 5.25}}, "run_times": ["r²SCAN+rVV10 relaxation, perturbation theory with a field and Allen–Feldman sums in our DFT code (99 atoms): 727 s on 16 vCPUs (Intel Xeon)."]}